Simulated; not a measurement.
{"formula": "Hf", "space_group": "P6/mmm", "property": "electron–phonon coupling and superconductivity", "method": {"name": "Harmonic phonons and their coupling to the electrons by linear response in PBEsol, with spin–orbit coupling, and then the isotropic Eliashberg equations, with an assumed μ* of 0.13, the conventional value (arXiv:cond-mat/9604124), which we take at the phonons' root mean square energy", "program": "dft", "known_error": "In our tests on 11 heavy superconductors it gave 0.4 to 3.4 times the measured transition temperatures, and typically 0.8 times."}, "notes": ["The mesh of phonons stands for a supercell 12 Å wide. The electrons' smearing of 0.4 eV, with which the phonons were calculated, can hide a weak charge-density wave. For the sums over the Fermi surface, the phonons and their coupling were interpolated onto a much denser mesh.", "Our own script gets the gap at 0 K, which is Δ and not 2Δ, from the isotropic transition by Mitrović's fit, the coherence length from that gap, and the penetration depth from λ and the plasma energy, as means over directions for a crystal without defects.", "It's in PBEsol since the DFT code's linear response in r²SCAN doesn't take spin–orbit coupling."], "caution": "Some of these results are doubtful; see the notes after them.", "structure": {"cell": {"a": 4.974, "c": 3.089}, "sites": [["Hf", "1a", 0, 0, 0], ["Hf", "2d", "1/3", "2/3", 0.5]], "relaxed_in": "r²SCAN", "starting_structure": "a calculated one from the Open Quantum Materials Database"}, "values": {"electron_phonon_coupling_lambda": 0.42, "three_lowest_branches_share_of_lambda_percent": 41, "most_strongly_coupled_share_of_the_zone_that_gives_half_of_lambda_percent": 38, "superconducting_temperature_K": 0.3, "superconducting_temperature_at_other_mu_star_K": {"0.10": 0.66, "0.16": 0.11}, "superconducting_temperature_anisotropic_K": 0.33, "superconducting_temperature_by_mcmillans_formula_K": 0.34, "superconducting_temperature_by_allen_and_dynes_formula_K": 0.35, "superconducting_gap_meV": 0.046, "london_penetration_depth_nm": 63, "coherence_length_nm": 1300, "sommerfeld_coefficient_with_phonon_enhancement_mJ_per_K2_per_mol_of_formula_units": 2.4, "states_of_both_spins_at_fermi_level_per_eV_per_atom": 0.71, "plasma_energy_eV": 3.7, "root_mean_square_fermi_speed_1e6_m_per_s": 0.4, "coupling_weighted_logarithmic_mean_phonon_energy_meV": 11, "coupling_weighted_root_mean_square_phonon_energy_meV": 12, "lambda_times_mean_square_phonon_energy_meV2": 65, "phonon_energy_below_which_half_of_lambda_lies_meV": 11, "highest_phonon_energy_meV": 20}, "measured": ["Measured on Hf (hcp, P63/mmc): Sommerfeld coefficient 2.2 mJ/(K²·mol of atoms).", "Measured on Hf (P63/mmc): Sommerfeld coefficient 2.16 mJ/(K²·mol of atoms) (normal state, critically selected value, low-temperature calorimetry).", "Measured on Hf (P63/mmc): electron–phonon coupling constant 0.34 (empirical, from tunnelling, Tc and specific heat).", "Measured on Hf (P63/mmc): superconducting temperature 0.13 K (crystalline element).", "Measured on Hf (hcp, P63/mmc): superconducting temperature 0.128 K.", "Measured on Hf (P63/mmc): superconducting temperature 0.13 K (crystalline bulk element, uncharged)."], "ground_state": {"method": "r²SCAN", "program": "dft", "energy_above_hull_meV_per_atom": 34, "magnetic_order": "none"}, "notes_on_the_results": {"notes": ["The values aren't for the structure given, but for the one to which it relaxes again in PBEsol without spin–orbit coupling, where its volume is 3.1% smaller.", "The anisotropic transition temperature is from equations that let the gap vary over the Fermi surface, and follow the density of states away from the Fermi level. At a quarter of that temperature, the middle 90% of the states at the Fermi level have gaps of 0.041 to 0.064 meV, a spread of 46% of their mean. With a transition under 1 K, that spread is unsure, and isn't among the values.", "With an eighth of the points on the mesh for the Fermi surface, λ comes out 4% higher, and the transition 0.1 K higher. The full mesh's density of states is within 3% of the converged one. The phonons' own mesh wasn't refined. At q = (0.5, 0, 0) and q = (0.5, 0, 0.5) in the reciprocal axes of the cell that is given, where a distortion would double the primitive cell, the phonons are merely interpolated, so an instability there could be missed.", "The remaining notes are on the crystal's structure and ground state.", "Another structure of this formula, a measured one (COD 1539076) in space group P6_3/mmc, lies 34 meV per atom below the crystal."]}, "run_times": {"this_property": ["PBEsol single point (3 atoms, 200 k-points): 6 s on 4 vCPUs (AMD EPYC).", "PBEsol relaxation, 2 runs (3 atoms): 9 s (768 k-points, 5 steps) and 19 s (4,312 k-points, 4 steps) on 4 vCPUs (AMD EPYC).", "PBEsol+SOC DFPT electron–phonon coupling with its ground state, Boltzmann resistivity and Eliashberg equations (3 atoms, 972 k-points, 36-point q-mesh, 18,432-point fine k- and q-mesh): 90 min on 60 vCPUs (Intel Xeon).", "Together these used 90 vCPU-hours."]}}